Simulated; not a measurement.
{"formula": "ZrTiN", "space_group": "C2/m", "property": "electric field gradients and quadrupole couplings", "method": {"name": "r²SCAN", "program": "dft", "known_error": "In our tests on 74 crystals, none a known magnet or with a U, 83 quadrupole couplings lay typically 10% from the measured ones, but small ones can be far off, and in four salts with nearly degenerate d orbitals Fe's Mössbauer splittings were mostly 1.6 to 3 times too large."}, "notes": ["The gradients are for atoms at rest. Vzz is the tensor's principal value of largest size. A coupling is the size of eQVzz/h, for the isotope's tabulated quadrupole moment Q (Stone, IAEA, INDC(NDS)-0833, 2021).", "The gradients are those of the magnetic state, whose order, uneven filling of the orbitals or slight distortion can give a site a gradient or an asymmetry that the structure's symmetry forbids. Where it makes a site's atoms differ, the largest is given. An NQR line leaves out the hyperfine field of that order, which would split it."], "caution": "Some of these results are doubtful; see the notes after them.", "values": {"sites": {"Zr": {"Vzz_1e21_V_per_m2": -0.76, "asymmetry": 0.56, "isotope": "91Zr", "quadrupole_coupling_size_MHz": 3.25, "highest_NQR_line_MHz": 0.926}, "Ti": {"Vzz_1e21_V_per_m2": 0.51, "asymmetry": 0.99, "isotope": "49Ti", "quadrupole_coupling_size_MHz": 3.05, "highest_NQR_line_MHz": 0.585}, "N": {"Vzz_1e21_V_per_m2": -0.36, "asymmetry": 0.27, "Vzz_axis": "along its bonds to Ti and Zr", "isotope": "14N", "quadrupole_coupling_size_MHz": 0.178, "highest_NQR_line_MHz": 0.145}}}, "structure": {"cell": {"a": 11.296, "b": 3.152, "c": 5.405, "beta": 116.18}, "sites": [["Zr", "4i", 0.1202, 0, 0.303], ["Ti", "4i", 0.3601, 0, 0.1863], ["N", "4i", 0.2486, 0, 0.762]], "relaxed_in": "r²SCAN", "starting_structure": "a calculated one from the Alexandria database"}, "ground_state": {"method": "r²SCAN", "program": "dft", "energy_above_hull_meV_per_atom": 61, "magnetic_order": "ferromagnetic", "kind_of_order_is_decided_in_this_method": false}, "notes_on_the_results": {"notes": ["By Löwdin's projections, N's p orbital along the axis of Vzz holds 1.41 electrons, and the two across it 1.41 each on average. These counts move charge from anions to cations, so they compare only between sites with like neighbours, and to about 0.03 electron. In our tests an imbalance of under 0.2 electron followed the gradient poorly.", "At Zr and Ti, a coarser mesh of k-points may change the gradient by up to a quarter, or by 0.04 × 10²¹ V/m² where it is small.", "Where the asymmetry is near 1, Vzz's sign and axis say little.", "The remaining notes are on the crystal's structure and ground state.", "The magnetic order is undecided, since the lowest states are too close to rank with confidence. DFT often gives a metal weak moments that the real one lacks, so this one's may not be real."]}, "run_times": {"this_property": ["r²SCAN single point with electric field gradients, 2 runs (6 atoms, spin-polarised): 50 s (2,304 k-points) and 1.8 min (5,120 k-points) on 16 vCPUs (AMD EPYC).", "r²SCAN single point (6 atoms, 1,125 k-points, spin-polarised): 31 s on 16 vCPUs (AMD EPYC).", "Together these used 51 vCPU-minutes."]}}